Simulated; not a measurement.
{"formula": "Bi2Ge3Te6", "space_group": "R3m", "property": "vacancy", "of": {"defect": "Ge vacancy", "site": ["Ge", "3a", 0, 0, 0.7281], "charge": 0}, "method": {"name": "r²SCAN+rVV10 supercell, relaxed in a fixed cell", "program": "dft", "known_error": "In 25 pure metals the vacancy's energy was 0.3 eV from the measured one on average and up to 1.1 eV off; no alloy or metallic compound was checked, and of magnetic compounds only two oxides, whose O vacancies were 0.3 and 0.9 eV too high."}, "notes": ["It is in a supercell of 77 atoms that repeats every 11.2 Å.", "Its cell was run without spin, so no moment was looked for. The defect shifts the Fermi level of so small a cell, so the energy can lie 0.5 eV above a lone defect's.", "An element's sites are numbered in the order in which the structure lists them.", "The values leave out spin–orbit coupling.", "The remaining notes are on the crystal's structure and ground state.", "A real form can lie above another if it is made at high pressure or temperature. DFT can also misrank two forms, as r²SCAN puts rutile above anatase, and hcp Co above bcc."], "caution": "The crystal's structure or ground state is in some doubt; see the notes after the results.", "structure": {"cell": {"a": 4.242, "c": 64.66}, "sites": [["Bi", "3a", 0, 0, 0], ["Bi", "3a", 0, 0, 0.2679], ["Ge", "3a", 0, 0, 0.4504], ["Ge", "3a", 0, 0, 0.5398], ["Ge", "3a", 0, 0, 0.7281], ["Te", "3a", 0, 0, 0.0831], ["Te", "3a", 0, 0, 0.185], ["Te", "3a", 0, 0, 0.3615], ["Te", "3a", 0, 0, 0.6343], ["Te", "3a", 0, 0, 0.8051], ["Te", "3a", 0, 0, 0.9067]], "relaxed_in": "r²SCAN+rVV10", "starting_structure": "a calculated one from the Materials Project"}, "values": {"formation_energy_with_its_atom_put_in_its_element_eV": -0.16, "the_same_with_no_atom_moved_eV": 0.08, "element_as": "Ge (space group Fd-3m)", "change_of_net_moment_muB": null}, "ground_state": {"method": "r²SCAN+rVV10", "program": "dft", "energy_above_hull_meV_per_atom": 58, "magnetic_order": "none"}, "notes_on_the_results": {"notes": ["Of the sites that DFT relaxed, the cheapest is Ge3. Since its energy is below zero, the perfect crystal would give up some Ge to the element.", "Relaxing moves the nearest atoms: 6 Te by 0.01 Å inwards on average.", "A learned potential (PET-OMat) gave DFT its first guesses, and found no other low minimum by pushing the atoms around this vacancy. Also relaxed: Ge2, 0.45 eV higher (its largest move is Ge's 0.14 Å); Ge1, 0.82 eV higher (its largest move is Ge's 0.15 Å). That comparison is only on the relaxation's coarser k-points.", "The remaining notes are on the crystal's structure and ground state.", "Another structure of this formula, one built by analogy with a form of Ge₃As₂Te₆, in space group R-3m, lies 15 meV per atom below the crystal.", "The ground state's bands, in r²SCAN+rVV10, touch or overlap only slightly, and that functional can close a real gap."]}, "run_times": {"this_property": ["The learned potential PET-OMat, relaxations of a supercell with a vacancy (76 atoms, 3 defect positions): 42 s on 16 vCPUs (AMD EPYC).", "r²SCAN+rVV10 relaxation in a fixed cell, 4 runs (12 k-points): from 2.9 min (77 atoms, 5 steps) to 4.6 min (76 atoms, 7 steps) on 16 vCPUs (AMD EPYC), summing to 15 min.", "r²SCAN+rVV10 single point, 5 runs: from 64 s (11 atoms, 525 k-points) to 11 min (76 atoms, 75 k-points) on 16 vCPUs (AMD EPYC), summing to 17 min.", "r²SCAN+rVV10 single point (11 atoms, 84 k-points): 59 s on 4 vCPUs (AMD EPYC).", "r²SCAN+rVV10 single point (77 atoms, 75 k-points): 7.0 min on 16 vCPUs (AMD EPYC).", "Together these used 11 vCPU-hours.", "Its runs, timed or not, include those on the perfect crystal, but not any shared ones behind its element's energy."]}}